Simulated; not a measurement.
{"formula": "Rb2AgInCl6", "space_group": "Fm-3m", "property": "electric field gradients and quadrupole couplings", "method": {"name": "r²SCAN+rVV10", "program": "dft", "known_error": "In our tests on 74 crystals, 83 quadrupole couplings of various elements lay typically 10% from the measured ones, and within 25% four times in five, though small ones can be far off."}, "notes": ["The gradients are for atoms at rest. Vzz is the tensor's principal value of largest size. A coupling is the size of eQVzz/h, for the isotope's tabulated quadrupole moment Q (Stone, IAEA, INDC(NDS)-0833, 2021).", "Spin–orbit coupling is left out, which can move the gradients at and beside In. In our tests it moved some heavy elements' by next to nothing, and Bi's in Bi₂Se₃ by over half.", "The remaining notes are on the crystal's structure and ground state.", "r²SCAN+rVV10 puts Cu's and Ag's filled d levels too high, so such a compound's gap is typically 1 to 2 eV too narrow, and can close."], "structure": {"cell": {"a": 10.332}, "sites": [["Rb", "8c", 0.25, 0.25, 0.25], ["Ag", "4a", 0, 0, 0], ["In", "4b", 0.5, 0.5, 0.5], ["Cl", "24e", 0.2567, 0, 0]], "relaxed_in": "r²SCAN+rVV10", "starting_structure": "a calculated one from the Materials Project"}, "values": {"sites": {"Rb": {"Vzz_1e21_V_per_m2": 0.0}, "Ag": {"Vzz_1e21_V_per_m2": 0.0}, "In": {"Vzz_1e21_V_per_m2": 0.0}, "Cl": {"Vzz_1e21_V_per_m2": 13.5, "asymmetry": 0.0, "Vzz_axis": "along ⟨100⟩ (along its bonds to Ag and In)", "isotope": "35Cl", "quadrupole_coupling_size_MHz": 26.6, "highest_NQR_line_MHz": 13.3}}}, "ground_state": {"method": "r²SCAN+rVV10", "program": "dft", "energy_above_hull_meV_per_atom": 1, "magnetic_order": "none"}, "notes_on_the_results": {"notes": ["Among the atoms of Cl, Vzz lies along 3 different directions.", "By Löwdin's projections, Cl's p orbital along the axis of Vzz holds 1.70 electrons, and the two across it 1.94 each on average. These counts move charge from anions to cations, so they compare only between sites with like neighbours, and to about 0.03 electron. In our tests such counts followed large changes of a gradient, but not always those of about 10%."]}, "run_times": {"this_property": ["r²SCAN+rVV10 single point with electric field gradients (10 atoms, 5×5×5 k-mesh): 11 s on 4 vCPUs (Intel Xeon).", "r²SCAN+rVV10 single point (10 atoms, 5×5×5 k-mesh): 12 s on 4 vCPUs (Intel Xeon).", "Together these used 92 vCPU-seconds."]}}